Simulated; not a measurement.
{"formula": "FeNi3Cu4", "space_group": "C2/m", "property": "plasma frequency and Fermi velocity", "method": {"name": "r²SCAN", "program": "The DFT code and BoltzTraP2 26.3.1", "known_error": "In our tests on 28 metals, its plasma frequencies missed the measured ones by 13% in the median and were mostly too high, most of all in the magnets Fe and FeSn, at 1.7 and 2.6 times the measured."}, "notes": ["BoltzTraP2 interpolated the bands from 6754 irreducible k-points. The sums over the Fermi surface are at 300 K, without spin–orbit coupling. The plasma frequency is Drude's, unscreened. All electrons are taken to have one mean free path λ, which isn't calculated. Correlations that make electrons heavier are left out.", "These are the figures of the magnetic order that is given, and can change much with that order.", "The remaining notes are on the crystal's structure and ground state.", "r²SCAN puts the magnetic metals Cr, Fe and Co too low in energy beside many of their compounds, so one that has been made can seem unstable, most of all where that element is among its competing phases.", "r²SCAN can give a metal moments that are too large, or that the real one lacks, and can choose the wrong order."], "caution": "The crystal's structure or ground state is in some doubt; see the notes after the results.", "structure": {"cell": {"a": 16.477, "b": 2.511, "c": 4.33, "beta": 95.71}, "sites": [["Fe", "2a", 0, 0, 0], ["Ni", "2d", 0, 0.5, 0.5], ["Ni", "4i", 0.1215, 0, 0.3632], ["Cu", "4i", 0.2523, 0, 0.7473], ["Cu", "4i", 0.3732, 0, 0.1374]], "relaxed_in": "r²SCAN", "starting_structure": "a calculated one from the Alexandria database"}, "values": {"plasma_frequency_eV": 4.54, "rms_fermi_velocity_1e5_m_per_s": 4.03, "resistivity_times_mean_free_path_1e-16_ohm_m2": 10.3, "lowest_plasma_frequency_eV": 3.72, "highest_plasma_frequency_eV": 5.21, "resistivity_times_mean_free_path_along_best_axis_1e-16_ohm_m2": 7.28, "resistivity_times_mean_free_path_along_worst_axis_1e-16_ohm_m2": 14.1}, "ground_state": {"method": "r²SCAN", "program": "dft", "energy_above_hull_meV_per_atom": 91, "magnetic_order": "antiferromagnetic", "kind_of_order_is_decided_in_this_method": false}, "notes_on_the_results": {"notes": ["The plasma frequency is 5.21 eV along b, 4.57 at 9° from c and 3.72 at 9° from the normal to the bc plane, with a root mean square of 4.54. On their own k-mesh, these sums have 0.54 states per eV and atom at the Fermi level.", "The resistivity times λ is 7.28 × 10⁻¹⁶ Ω m² along b, 12.0 at 7° from c and 14.1 at 7° from the normal to the bc plane, with a harmonic mean of 10.3.", "The remaining notes are on the crystal's structure and ground state.", "The magnetic order is undecided, since the lowest states are too close to rank with confidence."]}, "run_times": {"this_property": ["r²SCAN single point with band energies, 52 runs (16 atoms, 560 k-points, spin-polarised): from 53 s to 91 s (both of those: bands at 250 k-points) on 16 vCPUs (AMD EPYC), summing to 63 min.", "BoltzTraP2, band interpolation and Boltzmann transport, 4 runs (16 atoms, 32 bands): from 9 s (121 irreducible k-points) to 48 s (2,363 irreducible k-points) on 4 vCPUs (AMD EPYC), summing to 90 s.", "BoltzTraP2, band interpolation and Boltzmann transport (16 atoms, 32 bands, 6,754 irreducible k-points): 2.1 min on 32 vCPUs (AMD EPYC).", "Together these used 18 vCPU-hours."]}}